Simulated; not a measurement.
{"material": "amorphous SiO₂/largely crystalline HfO₂ with an oxide layer of 75% Sm and 25% P", "family": "dipole layers between amorphous silica and largely crystalline hafnia", "design": {"dopant": "Sm", "codopant": "P", "share": 25}, "added_cations_1e14_per_cm2": {"P": 1.81, "Sm": 5.44}, "method": "Learned potentials made this structure. NEP89 quenched the two films, and PET-MAD relaxed them, and then, with every mass set to 25 u, melted the middle of the stack at 5000 K, held it at 3200 K for 4.5 ps, cooled it to 1400 K in 9 ps and then to 100 K, and relaxed it. r²SCAN in our DFT code at 500 eV (PAW, Γ point, dipole correction) then relaxed it for up to 12 steps, towards 0.12 eV/Å. Atoms tagged 0 stayed where the potentials put them, and those tagged 2 moved as one body. The undoped stacks' and crystalline oxides' values were calculated beforehand in our DFT code, with the same PAW files. A threshold shift is the vacuum step of a blank, which is the same stack with a layer of HfO₂, less this stack's. The learned potential is poor for open 4f shells, so it melted Y in place of Sm, and only the DFT relaxation tells the two apart. There Sm is trivalent, with its 4f electrons held in the core, so their levels are left out of the gap. In trials with P alone, no chain of bonds joined the silica to the hafnia in 3 of 16 cells. The shift of such a cell is that of two separate faces with the oxide between them, and not of a bonded gate stack.", "check_against_measurements": "This method missed its check: for six elements, differences between mean shifts were 0.32 V off, where 0.25 was allowed and predicting no change gives 0.44. That supports a large change's direction, and not its size. The other quantities are unchecked. No measured shift was compared for P. No measured shift was compared for Sm.", "limits": "There is no silicon channel, gate metal or fixed charge, and the layer was put at the interface by hand. The potentials have no explicit long-range electrostatics. PET-MAD's energies favour large dipoles more than r²SCAN's do, so it probably exaggerates differences between layers. The slab's free faces can set its gap. The melt's height is fixed by an assumed volume for each oxide, which the added thickness mostly repeats.", "note": "This is one small glass. Its step scatters from glass to glass by 0.6 to 1.2 V, depending on the layer, so only the mean of many is a prediction. A state's shares are as our DFT code divides it among the atoms, and another division would give other shares.", "caution": "Some of these results are doubtful; see the notes after them.", "zero_of_the_shifts": "The blank only adds HfO₂ to HfO₂, which should shift nothing, yet its vacuum step lies 0.26 ± 0.05 V from that of the stack with no layer, for an unknown cause. So the zero of these shifts is unsure by about that much, and those from the blank were mostly more negative than the measured ones.", "threshold_shift_of_all_cells_V": {"mean": -0.531, "standard_error": 0.08, "cells": 126, "mean_from_the_stack_with_no_layer": -0.278}, "r2SCAN": {"vacuum_step_hafnia_less_silica_eV": 0.746, "slab_gap_eV": 3.547, "highest_filled_state_shares": {"O": 0.94, "Si": 0.0, "Hf": 0.06, "Sm": 0.0, "P": 0.0}, "lowest_empty_state_shares": {"O": 0.69, "Si": 0.28, "Hf": 0.0, "Sm": 0.03, "P": 0.0}, "threshold_shift_V": -1.2, "largest_force_left_eV_per_angstrom": 0.109, "dopants": {"P": {"effective_coordination_number": 3.97, "oxygen_bond_angstrom": 1.539, "share_of_its_oxygens_on_Si": 0.12, "share_of_its_oxygens_on_Hf": 0.62}, "Sm": {"effective_coordination_number": 5.55, "oxygen_bond_angstrom": 2.334, "share_of_its_oxygens_on_Si": 0.5, "share_of_its_oxygens_on_Hf": 0.5}}, "Si_O_Si_bridges": 42, "oxygens_on_one_Si": 12, "O_O_bonds": 0}, "structure_from_the_learned_potentials": {"cell_angstrom": [10.5, 10.5, 30.0], "elements": "O O Si Si Si O O O Si O O Si O O Si O Si O Si Si O O O O O Si O Si O O O O Si O Si Si O O Si O O O O Si O O O O O O Si O O Si O O O O O O Si O Si O Si Si O O O Si Si O O O O O O O Hf O O Hf O Hf O Hf Hf O Hf O Hf Hf O O Hf O O O Hf O O O O O O Hf O O Hf O O Hf O O Hf O Hf O Hf O Hf Hf Hf O Hf O Hf O O O Hf O O O O O O O O O Hf O O Hf O O Sm O O Sm O Sm Sm P Sm O Sm O O O O O O P O O", "tags": "1110001110011001101110100001111000000010001001111010111100111110101110002211112111212211122112112221222112211121111121111221221112121211221111121111111111111111111111", "positions_angstrom": [[4.854, 7.909, 12.819], [8.897, 1.156, 11.387], [0.082, 7.853, 12.804], [5.177, 0.056, 7.087], [10.236, 8.836, 7.473], [8.065, 0.122, 8.786], [0.848, 4.333, 12.352], [1.837, 0.208, 10.767], [6.191, 1.218, 14.341], [1.141, 4.42, 7.866], [4.697, 5.555, 5.906], [0.54, 4.157, 10.737], [7.687, 0.928, 14.897], [2.021, 5.082, 5.502], [1.091, 3.98, 6.3], [1.178, 6.989, 13.563], [4.644, 9.484, 12.669], [6.965, 6.523, 7.05], [8.008, 0.263, 10.394], [4.955, 4.935, 9.775], [1.067, 5.553, 9.976], [5.476, 10.496, 8.65], [8.381, 7.042, 9.421], [4.266, 1.364, 6.688], [8.49, 2.088, 7.057], [3.159, 6.142, 6.032], [2.283, 10.496, 5.716], [5.141, 0.541, 10.116], [9.476, 3.903, 10.582], [1.499, 2.836, 10.255], [5.214, 6.344, 10.595], [9.384, 10.019, 6.677], [2.674, 8.983, 6.23], [4.204, 9.258, 6.807], [2.622, 1.268, 6.7], [8.585, 3.684, 6.713], [8.774, 4.814, 7.894], [2.877, 6.382, 7.619], [2.26, 1.464, 9.836], [6.706, 0.15, 6.481], [2.934, 7.616, 5.348], [1.292, 8.655, 7.062], [0.65, 4.291, 14.897], [8.154, 0.487, 7.208], [1.854, 2.555, 6.122], [8.213, 9.22, 10.854], [3.355, 4.78, 9.517], [5.632, 10.354, 13.613], [5.585, 3.842, 10.824], [9.471, 7.399, 7.28], [8.078, 6.637, 13.794], [7.084, 4.106, 6.123], [9.076, 5.37, 13.49], [10.218, 4.214, 13.588], [6.581, 1.128, 10.632], [3.129, 9.912, 13.002], [10.009, 3.853, 5.867], [5.543, 4.683, 8.27], [4.846, 9.808, 11.09], [10.28, 7.575, 11.211], [9.3, 8.228, 10.113], [7.41, 6.899, 15.208], [1.757, 0.008, 12.398], [2.164, 1.002, 8.26], [5.324, 6.467, 12.244], [2.068, 5.464, 8.683], [1.295, 1.347, 13.111], [3.907, 1.643, 10.235], [6.891, 6.289, 12.665], [8.352, 6.4, 7.912], [6.032, 5.204, 6.796], [10.206, 9.215, 9.053], [9.284, 3.356, 23.007], [1.778, 10.217, 22.388], [10.16, 0.061, 18.436], [2.08, 9.066, 16.549], [1.833, 3.248, 18.775], [7.155, 7.234, 19.298], [3.22, 8.617, 22.837], [7.311, 7.034, 22.048], [9.985, 1.8, 20.944], [1.145, 7.01, 20.464], [9.862, 8.701, 24.652], [5.656, 3.652, 21.527], [1.808, 1.622, 24.313], [2.989, 1.58, 22.65], [1.281, 0.294, 17.01], [4.867, 5.688, 21.761], [3.597, 1.943, 19.241], [4.038, 3.399, 22.803], [8.595, 1.438, 22.803], [0.759, 0.277, 20.445], [0.327, 8.855, 20.473], [6.719, 4.773, 23.548], [5.837, 0.006, 21.721], [7.796, 9.782, 17.528], [9.675, 7.051, 22.766], [7.121, 7.764, 24.578], [5.846, 6.637, 23.627], [4.596, 1.5, 20.99], [9.789, 10.192, 22.512], [1.413, 3.573, 22.514], [1.889, 8.668, 24.467], [6.801, 2.028, 22.056], [7.376, 10.098, 20.297], [0.535, 6.943, 24.227], [1.632, 6.832, 22.528], [9.896, 6.892, 19.19], [5.422, 7.296, 20.523], [10.01, 5.173, 21.134], [1.801, 5.048, 24.536], [3.111, 4.981, 18.691], [4.626, 6.388, 18.779], [2.194, 0.35, 18.871], [3.333, 7.893, 17.424], [3.089, 7.872, 20.975], [8.628, 5.26, 22.768], [2.02, 5.058, 16.899], [8.812, 0.806, 16.78], [3.948, 6.659, 16.03], [0.625, 3.516, 20.515], [2.932, 5.193, 22.828], [0.42, 3.405, 24.208], [0.056, 2.042, 16.817], [8.291, 8.56, 23.173], [9.804, 1.44, 24.495], [6.043, 9.961, 18.538], [9.896, 4.098, 18.854], [2.094, 1.856, 20.854], [7.288, 10.354, 23.171], [0.351, 3.941, 17.036], [9.825, 5.231, 24.548], [2.113, 6.882, 18.7], [5.305, 8.408, 22.39], [4.474, 3.754, 19.799], [5.043, 1.044, 18.277], [3.85, 6.784, 23.888], [4.216, 0.041, 23.075], [3.58, 3.406, 14.728], [5.194, 8.623, 17.347], [8.535, 5.478, 19.564], [10.174, 10.43, 15.607], [2.189, 5.091, 20.592], [0.596, 10.29, 24.101], [2.751, 1.494, 16.194], [9.297, 2.888, 13.402], [7.819, 3.139, 11.676], [5.021, 9.269, 20.095], [7.432, 4.565, 20.983], [6.11, 6.489, 16.83], [7.29, 4.842, 18.047], [9.71, 0.73, 13.578], [8.914, 8.827, 19.245], [7.591, 3.93, 16.795], [4.219, 3.266, 12.505], [6.102, 2.399, 13.204], [2.499, 5.62, 14.706], [0.522, 9.468, 12.744], [7.692, 2.463, 17.249], [4.082, 3.288, 17.249], [6.473, 4.295, 15.856], [8.976, 4.386, 16.3], [4.292, 5.377, 12.928], [3.884, 2.499, 15.953], [5.147, 1.645, 15.549], [9.075, 7.914, 13.464]]}, "structure_after_r2SCAN": {"cell_angstrom": [10.5, 10.5, 30.0], "elements": "O O Si Si Si O O O Si O O Si O O Si O Si O Si Si O O O O O Si O Si O O O O Si O Si Si O O Si O O O O Si O O O O O O Si O O Si O O O O O O Si O Si O Si Si O O O Si Si O O O O O O O Hf O O Hf O Hf O Hf Hf O Hf O Hf Hf O O Hf O O O Hf O O O O O O Hf O O Hf O O Hf O O Hf O Hf O Hf O Hf Hf Hf O Hf O Hf O O O Hf O O O O O O O O O Hf O O Hf O O Sm O O Sm O Sm Sm P Sm O Sm O O O O O O P O O", "tags": "1110001110011001101110100001111000000010001001111010111100111110101110002211112111212211122112112221222112211121111121111221221112121211221111121111111111111111111111", "positions_angstrom": [[4.819, 7.89, 12.785], [8.871, 1.247, 11.307], [-0.019, 7.907, 12.704], [5.177, 0.056, 7.087], [10.236, 8.836, 7.473], [8.065, 0.122, 8.786], [0.831, 4.359, 12.297], [1.805, 0.203, 10.713], [6.012, 1.258, 14.254], [1.141, 4.42, 7.866], [4.697, 5.555, 5.906], [0.52, 4.187, 10.688], [7.528, 1.027, 14.766], [2.021, 5.082, 5.502], [1.091, 3.98, 6.3], [1.063, 7.055, 13.457], [4.565, 9.457, 12.647], [6.965, 6.523, 7.05], [7.983, 0.311, 10.384], [4.921, 4.961, 9.744], [1.072, 5.592, 9.957], [5.476, 10.496, 8.65], [8.32, 7.074, 9.398], [4.266, 1.364, 6.688], [8.49, 2.088, 7.057], [3.159, 6.142, 6.032], [2.283, 10.496, 5.716], [5.114, 0.525, 10.116], [9.473, 3.944, 10.483], [1.524, 2.862, 10.253], [5.139, 6.404, 10.494], [9.384, 10.019, 6.677], [2.674, 8.983, 6.23], [4.204, 9.258, 6.807], [2.622, 1.268, 6.7], [8.585, 3.684, 6.713], [8.774, 4.814, 7.894], [2.877, 6.382, 7.619], [2.241, 1.469, 9.822], [6.706, 0.15, 6.481], [2.934, 7.616, 5.348], [1.292, 8.655, 7.062], [0.521, 4.38, 14.814], [8.154, 0.487, 7.208], [1.854, 2.555, 6.122], [8.188, 9.263, 10.842], [3.333, 4.747, 9.487], [5.508, 10.325, 13.617], [5.527, 3.877, 10.774], [9.471, 7.399, 7.28], [7.993, 6.679, 13.639], [7.084, 4.106, 6.123], [9.003, 5.426, 13.276], [10.147, 4.288, 13.493], [6.539, 1.12, 10.623], [3.027, 9.808, 12.947], [10.009, 3.853, 5.867], [5.543, 4.683, 8.27], [4.784, 9.795, 11.071], [10.24, 7.568, 11.124], [9.246, 8.262, 10.082], [7.339, 6.969, 15.038], [1.71, -0.001, 12.34], [2.164, 1.002, 8.26], [5.245, 6.466, 12.148], [2.068, 5.464, 8.683], [1.338, 1.373, 13.038], [3.883, 1.634, 10.201], [6.82, 6.252, 12.515], [8.352, 6.4, 7.912], [6.032, 5.204, 6.796], [10.206, 9.215, 9.053], [8.976, 3.482, 22.83], [1.47, 10.342, 22.211], [9.904, 0.258, 18.322], [1.856, 9.188, 16.386], [1.562, 3.35, 18.58], [6.865, 7.291, 19.068], [2.913, 8.743, 22.659], [7.006, 7.176, 21.843], [9.687, 1.922, 20.788], [0.859, 7.104, 20.29], [9.555, 8.826, 24.474], [5.36, 3.778, 21.376], [1.501, 1.748, 24.136], [2.682, 1.706, 22.473], [1.073, 0.397, 16.897], [4.576, 5.819, 21.597], [3.318, 2.073, 19.085], [3.73, 3.524, 22.625], [8.288, 1.563, 22.625], [0.472, 0.398, 20.296], [0.095, 8.96, 20.304], [6.412, 4.899, 23.37], [5.524, 0.14, 21.57], [7.509, 9.908, 17.357], [9.367, 7.176, 22.588], [6.814, 7.889, 24.401], [5.538, 6.763, 23.449], [4.277, 1.621, 20.833], [9.481, 10.318, 22.334], [1.106, 3.698, 22.336], [1.582, 8.794, 24.289], [6.482, 2.149, 21.899], [7.064, 10.247, 20.146], [0.228, 7.069, 24.049], [1.324, 6.958, 22.351], [9.638, 6.936, 19.023], [5.128, 7.425, 20.369], [9.704, 5.264, 20.964], [1.494, 5.173, 24.359], [2.856, 5.125, 18.562], [4.336, 6.541, 18.632], [1.955, 0.419, 18.747], [3.096, 8.041, 17.309], [2.84, 7.965, 20.812], [8.321, 5.386, 22.59], [1.809, 5.188, 16.784], [8.602, 0.9, 16.68], [3.776, 6.834, 15.924], [0.332, 3.622, 20.346], [2.625, 5.319, 22.65], [0.113, 3.531, 24.03], [-0.13, 2.128, 16.531], [7.984, 8.686, 22.996], [9.497, 1.566, 24.317], [5.774, 10.142, 18.392], [9.625, 4.157, 18.679], [1.784, 1.992, 20.674], [6.981, 10.479, 22.993], [0.16, 4.016, 16.903], [9.517, 5.357, 24.37], [1.835, 7.028, 18.539], [4.998, 8.534, 22.212], [4.178, 3.883, 19.656], [4.801, 1.23, 18.144], [3.543, 6.909, 23.711], [3.909, 0.167, 22.897], [3.399, 3.397, 14.586], [4.928, 8.823, 17.195], [8.256, 5.536, 19.378], [9.946, 10.396, 15.58], [1.887, 5.201, 20.417], [0.289, 10.416, 23.923], [2.589, 1.557, 16.125], [9.242, 2.964, 13.337], [7.703, 3.303, 11.657], [4.736, 9.394, 19.905], [7.13, 4.677, 20.796], [5.955, 6.699, 16.722], [7.056, 4.904, 17.833], [9.626, 0.773, 13.541], [8.632, 8.916, 19.099], [7.39, 4.021, 16.572], [3.908, 3.231, 12.345], [5.858, 2.362, 13.069], [2.43, 5.69, 14.583], [0.43, 9.512, 12.632], [7.48, 2.562, 17.056], [3.885, 3.421, 17.086], [6.307, 4.364, 15.593], [8.789, 4.478, 16.122], [4.188, 5.395, 12.779], [3.717, 2.556, 15.847], [4.972, 1.68, 15.462], [8.959, 7.975, 13.304]]}, "notes_on_the_results": {"known_limit": "Where our DFT code holds a lanthanide's 4f shell in the core, it uses pslibrary's PAW files with an added f projector. That projector was set by agreement with VASP, so a repeat in VASP isn't wholly independent. "}, "run_times": ["melt and quench of 2 cells with the learned potential PET-MAD, 64 runs (166 atoms): 2,978 to 6,451 s each on 4 vCPUs (AMD EPYC, Intel Xeon).", "r²SCAN relaxation in our DFT code, 128 runs (166 atoms): 169 to 1,270 s each on 16 vCPUs (AMD EPYC, Intel Xeon).", "HSE06 single point in our DFT code, 3 runs (166 atoms): 434 to 578 s each on 16 vCPUs (AMD EPYC)."]}